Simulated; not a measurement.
{"formula": "NbPdSe5", "space_group": "Cmcm", "property": "optical response and colour of a metal", "method": {"name": "r²SCAN+rVV10", "program": "dft", "known_error": "In our tests on 21 metals, its reflectance near 633 nm missed the measured one by 4 percentage points in the median, but by 19 to 28 in copper, TiN and AuAl₂, and in an earlier test by 38 in VN."}, "notes": ["The spectrum is that of independent particles, without local fields or spin–orbit coupling. The free electrons' damping isn't calculated, but taken as 0.1 eV. The transitions between bands are smeared by 0.1 eV, and their lifetimes, which would smooth peaks and dips, are left out.", "A reflectance is a flat surface's at normal incidence, and the colour is that of its mirror reflection in daylight. They and ε are means over polarisations. The film is free-standing and has that mean ε, and the sunlight is AM1.5G. The sphere is far smaller than the wavelength, and a value for a range is a mean over photon energy.", "Local fields would change ε most for light polarised perpendicular to its layers.", "The lowest plasmon is taken as the first energy at which ε₁ rises through zero with an ε₂ under 2, or under 5 if that zero is sharp. The strongest peak of energy loss can lie far higher. Over 8 eV ε₁ often grazes zero, so the plasmon can be many eV wide, and another zero could have counted. Its energy hasn't been tested against measurement."], "values": {"unscreened_plasma_energy_of_free_electrons_eV": 3.3, "least_unscreened_plasma_energy_over_polarisations_eV": 0.56, "polarisation_of_plasmon_and_onset": "along a", "lowest_plasmon_eV": 20.3, "interband_onset_eV": null, "reflectance_percent": {"450 nm": 39, "550 nm": 48, "633 nm": 48, "650 nm": 49}, "permittivity_at_633_nm": {"ε1": 2.5, "ε2": 14}, "interband_ε2": {"0.5 eV": 30, "0.75 eV": 27, "1 eV": 23, "1.25 eV": 19, "1.5 eV": 15, "2 eV": 14, "3 eV": 8.8, "5 eV": 7.5}, "colour_CIELAB": {"L*": 74, "a*": -1, "b*": 8, "C*": 8}, "sunlight_absorbed_by_an_opaque_piece_percent": 51, "daylight_through_a_10_nm_film_percent": 36, "width_of_hyperbolic_range_eV": 0.41, "absorption_of_a_small_sphere_in_water_um2_per_um3": {"400 to 700 nm": 18, "700 to 1350 nm": 5.1}, "mean_interband_ε2_from_800_to_2500_nm": 23}, "structure": {"cell": {"a": 3.486, "b": 12.677, "c": 14.263}, "sites": [["Pd", "4a", 0, 0, 0], ["Nb", "4c", 0, 0.4951, 0.25], ["Se", "4c", 0, 0.8402, 0.25], ["Se", "8f", 0, 0.1038, 0.1489], ["Se", "8f", 0, 0.391, 0.0826]], "relaxed_in": "r²SCAN+rVV10", "starting_structure": "a guess, made by putting other elements into a known structure and scaling its cell"}, "ground_state": {"method": "r²SCAN+rVV10", "program": "dft", "energy_above_hull_meV_per_atom": 15, "magnetic_order": "none"}, "notes_on_the_results": {"notes": ["The free electrons' plasma energy is 3.30 eV (4.5 along a, 0.6 along b and 3.5 along c). The plasmon is given for light polarised along a, where the crystal conducts best. That polarisation's ε₁ first rises through zero at 1.18 eV, but with an ε₂ of 17 that is too damped to count as a plasmon. The lowest zero that is sharp, or has little loss, is the plasmon at 20.30 eV.", "Up to 8 eV, the mean ε₂ of the transitions between bands has a local peak of 11 at 4.0 eV. For light polarised along a, the ε₂ of the transitions between bands is already over 1 at 0.3 eV, the lowest energy that is looked at, so no onset is given. A clear window, in which it stays under 1 just above the plasmon, is looked for only where the plasmon lies under 5 eV.", "At 633 nm, by axis, ε is 0.63 + 22i along a, 12 + 7.6i along b and −4.8 + 12i along c. Depending on the polarisation, it reflects 55% along a, 35% along b and 55% along c, a contrast of 20 points.", "The absorption of a small sphere of it in water has no strong, clear peak between 0.5 and 5 eV, but rises to 64 μm² per μm³ by 5 eV. The sphere's plasmon needs ε₁ near −3.5 and a small ε₂.", "From 0.3 eV, the lowest energy that is looked at, to 0.71 eV the crystal is hyperbolic: ε₁ is negative for one polarisation and positive for another, and in both larger in size than ε₂. The loss matters least at 0.48 eV, where ε is −77 + 35i along a, 13 + 3.7i along b and −11 + 82i along c. Its upper end is set by the negative ε₁, and just beyond it ε is −20 + 21i along a."]}, "run_times": {"this_property": ["r²SCAN+rVV10 single point with independent-particle optics (14 atoms, 240 k-points, 221 bands, k·p interpolation between the k-points): 74 s on 16 vCPUs (AMD EPYC)."]}}